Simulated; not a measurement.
{"formula": "Pb7Bi4Se13", "space_group": "C2/m", "property": "relaxed structure and ground state", "method": {"name": "r²SCAN", "program": "ABINIT 10.8.3", "in_general": "The crystal is relaxed with density functional theory in ABINIT, a plane-wave PAW code, using r²SCAN, a meta-GGA functional, with spin. DFT starts from a learned potential's guess (PET-MAD or PET-OMat) where that lies near the starting structure, and from the starting structure too where the guess goes far. A few collinear magnetic orders are tried wherever a moment survives, and the relaxation keeps the starting symmetry unless such an order lowers it. All this is at 0 K, for perfectly ordered crystals, without zero-point energy, spin–orbit coupling, a Hubbard U or long-range dispersion forces. ABINIT's PAW files are the JTH set, which was made with PBE.", "caveats": ["Spin–orbit coupling, which is left out, may narrow or close this gap. In our tests on 266 insulators with bismuth, pooled over methods from PBE and r²SCAN to hybrids and G₀W₀, it took 0.45 eV off the gap in the median, and up to 1.7.", "The real crystal has Pb and Bi partly mixed. This is an ordered model of it."]}, "values": {"volume_Å3_per_atom": 29.85, "density_g_per_cm3": 7.68, "formation_energy_eV_per_atom": -0.569, "band_gap_eV": 0.88, "least_direct_gap_eV": 0.88, "magnetic_order": "none"}, "structure": {"cell": {"a": 14.204, "b": 4.255, "c": 23.872, "beta": 96.78}, "sites": [["Pb", "2a", 0, 0, 0], ["Pb", "4i", 0.1459, 0, 0.5422], ["Pb", "4i", 0.258, 0, 0.2859], ["Pb", "4i", 0.4783, 0, 0.1623], ["Bi", "4i", 0.257, 0, 0.9138], ["Bi", "4i", 0.44, 0, 0.6233], ["Se", "2d", 0, 0.5, 0.5], ["Se", "4i", 0.076, 0, 0.6512], ["Se", "4i", 0.1217, 0, 0.1167], ["Se", "4i", 0.1513, 0, 0.8081], ["Se", "4i", 0.2086, 0, 0.4079], ["Se", "4i", 0.3678, 0, 0.0407], ["Se", "4i", 0.384, 0, 0.7309]], "relaxed_in": "r²SCAN", "starting_structure": "a calculated one from the Materials Project", "before_relaxation": {"space_group": "C2/m", "cell": {"a": 14.303, "b": 4.3, "c": 23.938, "beta": 97.31}, "sites": [["Pb", "2a", 0, 0, 0], ["Pb", "4i", 0.1465, 0, 0.542], ["Pb", "4i", 0.2673, 0, 0.2819], ["Pb", "4i", 0.4892, 0, 0.1632], ["Bi", "4i", 0.2515, 0, 0.9133], ["Bi", "4i", 0.4385, 0, 0.6227], ["Se", "2d", 0, 0.5, 0.5], ["Se", "4i", 0.0767, 0, 0.6525], ["Se", "4i", 0.1264, 0, 0.1182], ["Se", "4i", 0.1423, 0, 0.8068], ["Se", "4i", 0.2078, 0, 0.4104], ["Se", "4i", 0.3684, 0, 0.0399], ["Se", "4i", 0.3769, 0, 0.7303]]}}, "notes_on_the_results": {"notes": ["Relaxed Pb₇Bi₄Se₁₃: space group C2/m, 24 atoms in the primitive cell, 29.85 Å³ per atom, 7.68 g/cm³", "Neighbours: Pb1 and Pb4 have 6 Se at 2.95 to 3.22 Å [PbSe₆ octahedron, angles 83 to 99°]. Pb2 has 6 Se at 2.89 to 3.43 Å. Pb3 has 7 Se at 2.93 to 3.45 Å. Bi1 and Bi2 have 6 Se at 2.78 to 3.24 Å [BiSe₆ octahedron, uneven bonds, angles 85 to 95°]. Se1 has 4 Pb at 3.06 Å and 2 Bi at 3.16 Å. Se2 has 3 Pb (1 at 2.89 and 2 at 3.39 Å) and 2 Bi at 2.90 Å. Se3 has 2 Bi at 2.88 Å and 3 Pb (1 at 3.10 and 2 at 3.22 Å). Se4 has 1 Bi at 2.78 Å and 4 Pb (2 at 2.95 and 2 at 3.45 Å). Se5 has 2 Bi at 3.03 Å and 4 Pb (1 at 3.08, 2 at 3.10 and 1 at 3.43 Å). Se6 has 3 Bi (2 at 3.05 and 1 at 3.24 Å) and 3 Pb (2 at 3.07 and 1 at 3.13 Å). Se7 has 1 Bi at 2.78 Å and 3 Pb (2 at 2.93 and 1 at 3.02 Å).", "DFT ends in this structure both from the starting structure and from a learned potential's guess.", "Formation energy: −0.569 eV per atom, from fcc Pb (space group Fm-3m), rhombohedral Bi (space group R-3m) and trigonal Se (space group P3_121).", "Magnetism: no moments survive from a start with parallel spins.", "Band gap (r²SCAN): 0.88 eV, direct, at the zone-boundary point k = (1, 0, −0.5). Spin–orbit coupling, which is left out, may narrow or close this gap. In our tests on 266 insulators with bismuth, pooled over methods from PBE and r²SCAN to hybrids and G₀W₀, it took 0.45 eV off the gap in the median, and up to 1.7. Here k is in the reciprocal axes of the conventional cell."]}, "run_times": {"this_calculation": ["The learned potential PET-MAD, first guess at the structure, which DFT may not use (24 atoms): 15 s on 4 vCPUs (AMD EPYC).", "ABINIT, r²SCAN single point, 3 runs (24 atoms): from 20 min (40 k-points) to 23 min (12 k-points, spin-polarised, light settings) on 16 vCPUs (AMD EPYC), summing to 66 min.", "The learned potential PET-OMat, finite-difference Hessian to precondition DFT's relaxation, 2 runs (24 atoms): 15 s each on 4 vCPUs (AMD EPYC).", "ABINIT, r²SCAN relaxation, 2 runs (24 atoms): 68 min (20 k-points, 4 steps) and 87 min (12 k-points, 6 steps) on 16 vCPUs (AMD EPYC).", "ABINIT, r²SCAN single point with band energies (24 atoms, 40 k-points, bands at 149 k-points): 65 min on 16 vCPUs (AMD EPYC).", "Together these used 76 vCPU-hours."]}}